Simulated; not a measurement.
{"formula": "HoPo", "space_group": "Fm-3m", "property": "surface energy and work function", "of": {"face": "(1 1 1)", "termination": "half a plane of Po, with Ho at 1.80 Å beneath it as cut"}, "method": {"name": "r²SCAN+rVV10 on a slab", "program": "our DFT code"}, "notes": ["The cut leaves half of one plane on each side, and a face that ends in a whole plane can have very different values.", "The cut breaks 17.8 Ho–Po (3.12 Å) bonds per nm², for the two new faces together.", "The values leave out spin–orbit coupling.", "The remaining notes are on the crystal's structure and ground state.", "A real form can lie above another if it is made at high pressure or temperature. DFT can also misrank two forms, as r²SCAN puts rutile above anatase, and hcp Co above bcc.", "Nearly all the compounds of Po from which the hull is built are copies of like elements' compounds, so a missing competing phase is likelier than usual.", "Ho is calculated as trivalent, with its 4f electrons held in the core, so their moment and levels are left out. Its PAW file is pslibrary's, regenerated with an added f projector that was set by agreement with VASP.", "The ground state's values with spin–orbit coupling are our DFT code's without it, plus the changes that VASP finds in r²SCAN, since our DFT code can't add it with our PAW files that hold 4f electrons in the core."], "caution": "Some of these results are doubtful; see the notes after them.", "values": {"surface_energy_J_per_m2": null, "work_function_eV": null}, "structure": {"cell": {"a": 6.242}, "sites": [["Ho", "4a", 0, 0, 0], ["Po", "4b", 0.5, 0.5, 0.5]], "relaxed_in": "r²SCAN+rVV10", "starting_structure": "a measured one from the Crystallography Open Database", "slab": {"atoms": 16, "thickness_A": 14.4, "surface_cell": {"a": 4.41, "b": 7.64, "gamma": 90.0}}}, "ground_state": {"method": "r²SCAN+rVV10", "program": "our DFT code", "energy_above_hull_meV_per_atom": 81, "magnetic_order_without_4f_moments": "none"}, "notes_on_the_results": {"notes": ["More than 3.5 Å below the face, neighbouring atoms move 0.9 Å against each other as the slab relaxes, so it may no longer be a piece of this crystal. So its figures are unreliable, and none is given as a value.", "The slab is bare and stoichiometric. A learned potential (PET-MAD) chose its cut and starting positions, from which r²SCAN+rVV10 relaxed it.", "The remaining notes are on the crystal's structure and ground state.", "The crystal lies 81 meV per atom above another structure of this formula, one built by analogy with a form of YTe, in space group P-6m2."], "on_the_method": {"known_error": "None applies, since it gives no value."}}, "run_times": {"this_property": ["The learned potential PET-MAD, first guess at the structure, which DFT may not use (2 atoms): 20 s on 4 vCPUs (AMD EPYC).", "The learned potential PET-MAD, screening and relaxations of candidate slabs, 3 runs (at most 112 atoms): from 25 s (1 face) to 50 s (8 faces) on 16 vCPUs (AMD EPYC), summing to 1.7 min.", "Our DFT code, r²SCAN+rVV10 relaxation in a fixed cell, 5 runs (cell with vacuum): from 87 s (10 atoms, 81 k-points, 7 steps) to 11 min (28 atoms, 30 k-points, 9 steps) on 16 vCPUs (AMD EPYC), summing to 24 min.", "Our DFT code, r²SCAN+rVV10 single point, 5 runs: from 23 s (2 atoms, 3,549 k-points) to 68 s (4 atoms, 1,890 k-points) on 4 vCPUs (AMD EPYC), summing to 3.9 min.", "Our DFT code, r²SCAN+rVV10 single point, 4 runs (cell with vacuum): from 38 s (14 atoms, 117 k-points) to 81 s (28 atoms, 63 k-points) on 16 vCPUs (AMD EPYC), summing to 3.8 min.", "Together these used 8.2 vCPU-hours.", "These runs were for 5 cuts of its faces together."]}}